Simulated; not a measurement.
{"formula": "Bi2B8O15", "space_group": "P2_1", "property": "refractive index and optical absorption", "method": {"name": "r²SCAN with spin–orbit coupling, by independent particles, with the shift that would give HSE06's gap without the coupling, and without excitons, local fields or phonons", "program": "dft", "known_error": "In our tests it missed 15 measured gaps of compounds of Tl, Pb or Bi by 0.4 eV on average, mostly too low, and eight refractive indices were 4% too high."}, "notes": ["Each transition is smeared by 0.1 eV, which limits how well an onset is placed.", "The remaining notes are on the crystal's structure and ground state.", "With spin–orbit coupling a gap in r²SCAN is usually too narrow, so it needn't be nearer the real one than the gap without."], "caution": "The crystal's structure or ground state is in some doubt; see the notes after the results.", "values": {"refractive_index_at_long_wavelengths": 1.73, "electronic_permittivity": 2.99, "refractive_index_at_589_nm": 1.76, "refractive_index_at_589_nm_by_polarisation": {"along b": 1.72, "at 27° from a": 1.73, "at 12° from c": 1.82}, "birefringence_at_long_wavelengths": 0.084, "birefringence_at_589_nm": 0.091, "abbe_number": 38, "onset_of_direct_absorption_at_1_per_μm_eV": 5.39, "onset_above_band_gap_eV": 0.18, "onset_of_direct_absorption_at_10_per_μm_eV": 5.5, "direct_absorption_at_589_nm_per_μm": 0, "efficiency_of_an_ideal_solar_cell_0.5_μm_thick_by_direct_absorption_percent": 0.0}, "structure": {"cell": {"a": 4.324, "b": 22.235, "c": 6.489, "beta": 105.02}, "sites": [["Bi", "2a", 0.112, 0, 0.3948], ["Bi", "2a", 0.3243, 0.1366, 0.165], ["B", "2a", 0.0442, 0.3204, 0.2809], ["B", "2a", 0.0658, 0.2944, 0.9301], ["B", "2a", 0.072, 0.1385, 0.5827], ["B", "2a", 0.1153, 0.2513, 0.588], ["B", "2a", 0.1876, 0.8861, 0.0107], ["B", "2a", 0.216, 0.4979, 0.2349], ["B", "2a", 0.349, 0.6354, 0.2017], ["B", "2a", 0.3632, 0.9958, 0.9821], ["O", "2a", 0.0867, 0.3063, 0.4884], ["O", "2a", 0.0995, 0.096, 0.4169], ["O", "2a", 0.1048, 0.1987, 0.4852], ["O", "2a", 0.1109, 0.0021, 0.7825], ["O", "2a", 0.1124, 0.8441, 0.1482], ["O", "2a", 0.1177, 0.8723, 0.7951], ["O", "2a", 0.1543, 0.2522, 0.8064], ["O", "2a", 0.1601, 0.2838, 0.1468], ["O", "2a", 0.1728, 0.641, 0.9963], ["O", "2a", 0.2435, 0.6344, 0.3805], ["O", "2a", 0.3251, 0.1304, 0.7819], ["O", "2a", 0.3209, 0.4971, 0.0551], ["O", "2a", 0.3242, 0.9378, 0.0918], ["O", "2a", 0.3392, 0.0405, 0.1433], ["O", "2a", 0.3933, 0.4944, 0.4403]], "relaxed_in": "r²SCAN", "starting_structure": "a calculated one from the Materials Project"}, "ground_state": {"method": "r²SCAN", "program": "dft", "energy_above_hull_meV_per_atom": 10, "magnetic_order": "none"}, "notes_on_the_results": {"notes": ["Every transition is moved up by 0.82 eV, which without the coupling would make the least direct gap 6.21 eV, as in HSE06. The coupling narrows r²SCAN's least direct gap by 0.82 eV, to 4.57 eV, which the shift makes 5.39 eV. It narrows r²SCAN's band gap by 0.67 eV, and the same change turns the 5.88 eV in HSE06 into 5.21 eV.", "Up to 12 eV, the mean ε₂, smoothed, has peaks of 2.3 at 6.1 eV and 3.2 at 9.2 eV.", "Without the coupling, by the same functional and shift, absorption would reach 1 per μm at 6.29 eV, which is 0.41 eV above its band gap of 5.88 eV; the index at 589 nm would be 1.74; the Abbe number would be 44.4; a film's efficiency would be 0.0%.", "The remaining notes are on the crystal's structure and ground state.", "The ground state's band edges weren't searched for again with spin–orbit coupling, so its gap with that may be too wide.", "Without spin–orbit coupling, a wide gap in r²SCAN of an oxide of Bi is typically within about 10% of the measured edge of absorption."]}, "run_times": {"this_property": ["r²SCAN single point (50 atoms, 21 k-points): 22 s on 16 vCPUs (AMD EPYC).", "HSE06 single point with band energies (50 atoms, 12 k-points, bands at 7 k-points): 81 s on 32 vCPUs (AMD EPYC).", "r²SCAN+SOC single point with band energies (50 atoms, 21 k-points, with a search for the band edges over many further k-points): 80 s on 16 vCPUs (AMD EPYC).", "r²SCAN+SOC single point with independent-particle optics (50 atoms, 36 k-points, 288-point k-mesh for the optics, 272 empty bands): 1.7 h on 32 vCPUs (AMD EPYC).", "r²SCAN single point with independent-particle optics, 2 runs (50 atoms, 136 empty bands): 12 min (36 k-points, 288-point k-mesh for the optics) and 14 min (30 k-points) on 16 vCPUs (AMD EPYC).", "Together these used 64 vCPU-hours."]}}